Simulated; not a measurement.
{"formula": "C10H16Cl2N2O4", "space_group": "P2_1/c", "property": "refractive index and optical absorption", "method": {"name": "r²SCAN+rVV10 by independent particles, moved to HSE06's gap, without excitons, local fields, phonons or spin–orbit coupling", "program": "dft", "known_error": "In our tests on three crystals of molecules or rare-gas atoms the refractive index was 6 to 9% too high, partly because their relaxed cells are denser than the measured ones."}, "notes": ["Local fields, which are strong in a molecule or a molecular ion, would lower the index most along its bonds, and can halve the birefringence, though they hardly changed a carbonate's.", "The onsets rest on HSE06's gap, which is too narrow in such crystals, and leave out excitons, which lower a real edge and so take back much of that error, or reverse it. In our two tests, that gap lay 0.3 and 0.4 eV above the measured edge of absorption.", "Coordinates of k are in the reciprocal axes of the conventional cell."], "caution": "Some of these results are doubtful; see the notes after them.", "structure": {"cell": {"a": 8.574, "b": 8.452, "c": 10.769, "beta": 123.82}, "sites": [["C", "4e", 0.0225, 0.1011, 0.4039], ["C", "4e", 0.1482, 0.5239, 0.1565], ["C", "4e", 0.1725, 0.0894, 0.5561], ["C", "4e", 0.252, 0.5906, 0.6139], ["C", "4e", 0.4145, 0.7048, 0.0582], ["H", "4e", 0.1146, 0.6407, 0.5328], ["H", "4e", 0.2413, 0.0374, 0.1193], ["H", "4e", 0.2833, 0.6499, 0.9713], ["H", "4e", 0.3093, 0.6434, 0.7232], ["H", "4e", 0.3255, 0.5788, 0.4601], ["H", "4e", 0.4668, 0.6512, 0.1663], ["H", "4e", 0.5096, 0.5707, 0.6403], ["H", "4e", 0.5183, 0.6944, 0.0302], ["O", "4e", 0.2888, 0.5394, 0.2884], ["O", "4e", 0.3225, 0.1623, 0.6152], ["N", "4e", 0.3802, 0.6249, 0.5661], ["Cl", "4e", 0.0515, 0.2283, 0.2913]], "relaxed_in": "r²SCAN+rVV10", "starting_structure": "a measured one from the Crystallography Open Database"}, "values": {"refractive_index_at_long_wavelengths": 1.75, "electronic_permittivity": 3.07, "refractive_index_at_589_nm": 1.84, "refractive_index_at_589_nm_by_polarisation": {"along b": 1.67, "at 17° from c": 1.68, "at 51° from a": 2.12}, "birefringence_at_long_wavelengths": 0.318, "birefringence_at_589_nm": 0.448, "abbe_number": null, "onset_of_direct_absorption_at_1_per_μm_eV": 3.31, "onset_above_band_gap_eV": 0.79, "onset_of_direct_absorption_at_10_per_μm_eV": 3.46, "direct_absorption_at_589_nm_per_μm": 0, "efficiency_of_an_ideal_solar_cell_0.5_μm_thick_by_direct_absorption_percent": 2.7}, "ground_state": {"method": "r²SCAN+rVV10", "program": "dft", "energy_above_hull_meV_per_atom": 262, "magnetic_order": "none"}, "notes_on_the_results": {"notes": ["Every transition is moved up by 0.78 eV, which makes the least direct gap 2.53 eV, as in HSE06. That is also its band gap, to within 0.02 eV.", "The transition across r²SCAN+rVV10's least direct gap, at the zone-boundary point k = (0.5, 0, 0), is forbidden or nearly so: its Kane energy 2|p|²/m is under 0.01 eV. The first transition at that point whose mean Kane energy is 1 eV or more lies 1.01 eV higher.", "Direct absorption that is under 1 per μm, but can still matter in a thick piece, begins at the least direct gap of 2.53 eV.", "Some polarisation reaches 1 per μm at 2.60 eV, but from 2.67 to 3.29 eV none does, and only at 3.68 eV do they all. The first polarisation lies nearly perpendicular to the bc plane and the last at 7° from c, 74° apart. In between, the strongest absorption falls back to 0.00 per μm, at 2.88 eV.", "Up to 10 eV, the mean ε₂, smoothed by 0.1 eV, has 7 peaks, of which the lowest in energy and the most prominent are 7.7 at 3.5 eV, 1.9 at 5.5 eV, 3.6 at 6.0 eV and 1.6 at 8.6 eV.", "The mean index rises by 0.0987 from 656 to 486 nm, for an Abbe number of 8.5, which doesn't count, since the crystal absorbs at or near those wavelengths.", "Sunlight (AM1.5G) offers 6.0 mA/cm² above the band gap of 2.52 eV, of which a film 500 nm thick on a mirror, with no reflection at its front, absorbs 1.3. With only the radiative loss of a perfect absorber with that gap, a film's efficiency would be 2.7%.", "A weaker band lies below the main absorption, and the onset at 1 per μm may be either's.", "The remaining notes are on the crystal's structure and ground state.", "Its volume ends 8% smaller and its cell's b ends 7% shorter than in the measured structure from which it began. The calculation leaves out thermal and zero-point expansion.", "In our tests on crystals of molecules, so narrow a gap in r²SCAN+rVV10 was typically 25 to 40% narrower than HSE06's, which may itself be too narrow."]}, "run_times": {"this_property": ["HSE06 single point with band energies (68 atoms, 20 k-points, bands at 6 k-points): 55 s on 32 vCPUs (Intel Xeon).", "r²SCAN+rVV10 single point with independent-particle optics (68 atoms, 24 k-points, 264 bands, k·p interpolation between the k-points): 30 s on 16 vCPUs (AMD EPYC).", "r²SCAN+rVV10 single point with independent-particle optics (68 atoms, 24 k-points, 1 k-point for the optics, 87 empty bands): 16 s on 16 vCPUs (AMD EPYC).", "Together these used 42 vCPU-minutes."]}}